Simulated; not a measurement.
{"formula": "Ca2AlVO5", "space_group": "Cm", "property": "phonon spectrum", "method": {"name": "harmonic phonons by finite displacements in r²SCAN+U", "program": "The DFT code for the forces and phonopy 4.13 for the interpolation, with our own scripts for the force constants and sums", "known_error": "In our tests of r²SCAN on magnetic insulators, mostly with a U, the highest optical frequency at Γ, without any longitudinal shift, was typically 1% from the measured one and at worst 35% (17 crystals), and the entropy, which lacks the spins' part, up to 22% too low (4)."}, "notes": ["The force constants are from frozen waves at 6 distinct wavevectors, on a superlattice that is at least 10 Å across.", "The LO–TO splitting is from Born charges and ε∞ found by perturbation theory with PBEsol+U, on the crystal as relaxed in PBEsol+U, with a U of 2.4 eV on V, so the longitudinal modes and the highest frequency are less sure than the rest.", "The optical frequencies at Γ are without the shift of the longitudinal modes.", "The sums over the modes are given whether or not the crystal survives to each temperature, and leave out anharmonicity, thermal expansion and the spins' part.", "An instability between the calculated wavevectors could be missed, as could a weak one to a uniform strain.", "The Debye temperature is that of a Debye spectrum with the same mean frequency, and can lie far from the usual one, which rests on the sound waves.", "The dispersion's lines are in the reciprocal axes of the conventional cell, and run from Γ up to the wave that doubles the primitive cell. A point with * is interpolated, which is least sure for the lowest branches, and can make a real mode imaginary. At ζ = 0 the longitudinal modes have their shift for that direction.", "Wavevectors q are in the reciprocal axes of the conventional cell. After ≡ comes the shortest equivalent one.", "The remaining notes are on the crystal's structure and ground state.", "In our tests on oxides, the gap in r²SCAN with a U missed measured ones by 0.5 eV on average, and was about as often too wide as too narrow.", "r²SCAN+U can choose the wrong magnetic order, or give one to a crystal that really has none.", "With a U, an order of the d orbitals can distort a crystal far more than it really does."], "caution": "Some of these results are doubtful; see the notes after them.", "structure": {"cell": {"a": 7.719, "b": 14.328, "c": 5.347, "beta": 133.24}, "sites": [["Ca", "4b", 0, 0.1401, 0], ["Ca", "4b", 0.0642, 0.3597, 0.0596], ["Al", "2a", 0.1082, 0, 0.5714], ["Al", "2a", 0.4564, 0, 0.418], ["V", "4b", 0.0321, 0.25, 0.5405], ["O", "2a", 0.1805, 0, 0.3136], ["O", "2a", 0.3828, 0, 0.0157], ["O", "4b", 0.1033, 0.3961, 0.6323], ["O", "4b", 0.2798, 0.2351, 0.536], ["O", "4b", 0.2844, 0.2343, 0.0403], ["O", "4b", 0.4603, 0.3959, 0.4878]], "relaxed_in": "r²SCAN+U (U = 1 eV on V)", "starting_structure": "a calculated one from the Materials Project"}, "values": {"has_imaginary_modes": false, "highest_frequency_cm-1": 896, "optical_frequencies_at_gamma_cm-1": [77, 130, 138, 142, 147, 166, 181, 189, 202, 207, 210, 213, 219, 222, 241, 245, 258, 274, 282, 288, 299, 301, 315, 319, 320, 334, 345, 360, 373, 379, 393, 399, 402, 434, 439, 448, 465, 486, 499, 517, 557, 568, 584, 631, 716, 719, 725, 761, 791, 802, 806], "highest_longitudinal_frequency_at_gamma_cm-1": 889, "frequencies_at_zone_boundary_cm-1": {"q = (1, 0, 0) ≡ (0, 1, 0)": [76, 79, 89, 117, 119, 124, 140, 146, 163, 163, 165, 172, 192, 215, 225, 231, 234, 239, 245, 248, 265, 278, 282, 295, 304, 317, 331, 345, 348, 358, 372, 376, 377, 402, 405, 412, 412, 459, 470, 478, 486, 517, 521, 557, 570, 584, 632, 705, 716, 757, 760, 787, 791, 896], "q = (1/2, 1/2, 1/2)": [95, 98, 132, 133, 145, 148, 164, 165, 173, 174, 190, 192, 201, 204, 226, 227, 248, 248, 266, 269, 292, 295, 304, 305, 311, 313, 331, 331, 344, 346, 355, 358, 374, 376, 397, 400, 432, 433, 460, 462, 482, 483, 558, 563, 600, 600, 692, 693, 739, 741, 781, 786, 811, 814], "q = (1/2, 1/2, 0)": [102, 106, 114, 126, 128, 129, 133, 147, 170, 186, 191, 196, 207, 210, 220, 225, 228, 236, 239, 252, 264, 269, 290, 298, 308, 310, 321, 325, 333, 344, 363, 369, 380, 396, 401, 412, 413, 446, 451, 481, 485, 498, 536, 582, 582, 585, 705, 716, 719, 751, 781, 792, 806, 819], "q = (0, 0, 1/2)": [113, 114, 135, 136, 147, 155, 161, 167, 168, 181, 184, 190, 199, 218, 221, 229, 239, 250, 259, 278, 283, 294, 294, 313, 323, 323, 325, 337, 345, 345, 346, 359, 360, 371, 380, 384, 409, 425, 443, 486, 492, 519, 580, 585, 592, 601, 683, 692, 734, 757, 783, 785, 793, 808], "q = (1, 0, 1/2)": [113, 113, 133, 137, 148, 159, 162, 169, 169, 181, 182, 191, 205, 213, 222, 228, 239, 251, 260, 277, 288, 288, 292, 313, 323, 324, 326, 335, 345, 345, 350, 357, 363, 372, 377, 386, 411, 420, 450, 483, 487, 523, 578, 585, 592, 601, 684, 694, 729, 746, 780, 785, 793, 822]}, "dispersion_cm-1": {"(ζ, 0, 0)": {"ζ = 0": [0, 0, 0, 77, 130, 138, 142, 147, 166, 181, 189, 202, 208, 210, 213, 221, 226, 241, 245, 259, 274, 282, 299, 301, 313, 315, 319, 320, 334, 347, 363, 379, 382, 393, 402, 434, 439, 448, 452, 476, 485, 499, 517, 557, 572, 584, 684, 717, 719, 751, 790, 791, 802, 806], "ζ = 1/2*": [102, 105, 115, 127, 127, 130, 132, 147, 169, 178, 192, 199, 207, 218, 221, 221, 229, 230, 243, 251, 271, 272, 284, 295, 306, 308, 326, 327, 336, 337, 365, 371, 377, 394, 403, 411, 415, 440, 462, 475, 484, 498, 537, 581, 582, 585, 709, 710, 717, 759, 785, 791, 793, 825], "ζ = 1": [76, 79, 89, 117, 119, 124, 140, 146, 163, 163, 165, 172, 192, 215, 225, 231, 234, 239, 245, 248, 265, 278, 282, 295, 304, 317, 331, 345, 348, 358, 372, 376, 377, 402, 405, 412, 412, 459, 470, 478, 486, 517, 521, 557, 570, 584, 632, 705, 716, 757, 760, 787, 791, 896]}, "(0, ζ, 0)": {"ζ = 0": [0, 0, 0, 77, 130, 139, 142, 147, 166, 181, 189, 207, 209, 210, 213, 219, 222, 243, 245, 258, 274, 282, 288, 301, 315, 317, 320, 320, 343, 345, 360, 373, 379, 399, 402, 434, 439, 448, 465, 485, 493, 499, 518, 557, 568, 584, 631, 716, 719, 725, 761, 791, 804, 889], "ζ = 1/2*": [46, 52, 80, 91, 124, 134, 142, 148, 150, 166, 177, 187, 214, 216, 223, 226, 229, 244, 250, 257, 262, 279, 280, 296, 301, 316, 326, 337, 350, 357, 362, 373, 388, 390, 406, 418, 428, 456, 469, 482, 485, 513, 518, 557, 569, 584, 632, 709, 717, 742, 761, 791, 797, 893], "ζ = 1": [76, 79, 89, 117, 119, 124, 140, 146, 163, 163, 165, 172, 192, 215, 225, 231, 234, 239, 245, 248, 265, 278, 282, 295, 304, 317, 331, 345, 348, 358, 372, 376, 377, 402, 405, 412, 412, 459, 470, 478, 486, 517, 521, 557, 570, 584, 632, 705, 716, 757, 760, 787, 791, 896]}, "(0, 0, ζ)": {"ζ = 0": [0, 0, 0, 77, 137, 138, 147, 151, 173, 181, 189, 202, 208, 210, 213, 219, 236, 241, 245, 259, 274, 282, 299, 300, 307, 317, 319, 320, 334, 345, 361, 379, 385, 393, 402, 429, 434, 439, 460, 474, 485, 502, 517, 557, 569, 609, 673, 719, 722, 758, 781, 801, 802, 806], "ζ = 1/4*": [80, 93, 121, 125, 139, 153, 156, 164, 176, 180, 193, 193, 203, 204, 218, 220, 234, 237, 243, 257, 284, 285, 297, 302, 313, 318, 323, 332, 342, 351, 360, 365, 372, 382, 405, 407, 424, 439, 442, 459, 481, 522, 527, 571, 589, 605, 685, 707, 726, 767, 777, 794, 796, 807], "ζ = 1/2": [113, 114, 135, 136, 147, 155, 161, 167, 168, 181, 184, 190, 199, 218, 221, 229, 239, 250, 259, 278, 283, 294, 294, 313, 323, 323, 325, 337, 345, 345, 346, 359, 360, 371, 380, 384, 409, 425, 443, 486, 492, 519, 580, 585, 592, 601, 683, 692, 734, 757, 783, 785, 793, 808]}}, "density_of_states": {"bin_width_cm-1": 50, "percent_of_modes": [0, 2, 9, 11, 12, 10, 11, 10, 7, 5, 3, 5, 1, 2, 4, 6, 2, 0]}, "mean_frequency_cm-1": 373, "mean_frequency_by_element_cm-1": {"Ca": 211, "Al": 479, "V": 314, "O": 428}, "debye_temperature_of_the_mean_frequency_K": 716, "widest_gap_cm-1": 0, "zero_point_energy_meV_per_atom": 69.4, "vibrational_free_energy_meV_per_atom": {"50 K": 69, "100 K": 68, "200 K": 61, "298 K": 46, "600 K": -35, "1000 K": -198}, "vibrational_entropy_J_per_K_mol_atoms": {"50 K": 0.7, "100 K": 3.6, "200 K": 11.1, "298 K": 17.9, "600 K": 32.7, "1000 K": 44.8}, "isochoric_heat_capacity_J_per_K_mol_atoms": {"50 K": 1.9, "100 K": 7.1, "200 K": 14.8, "298 K": 18.8, "600 K": 23.0, "1000 K": 24.2}, "isochoric_specific_heat_at_298_K_J_per_g_K": 0.711, "mean_on_site_force_constant_N_per_m": {"Ca": 124, "Al": 443, "V": 350, "O": 213}, "rms_displacement_along_one_axis_at_298_K_Å": {"Ca": 0.083, "Al": 0.064, "V": 0.06, "O": 0.084}, "rms_displacement_along_one_axis_at_0_K_Å": {"Ca": 0.048, "Al": 0.043, "V": 0.037, "O": 0.057}, "rms_displacement_by_axis_at_298_K_Å": {"Ca": {"a": 0.086, "b": 0.074, "c": 0.096}, "Al": {"a": 0.065, "b": 0.059, "c": 0.067}, "V": {"a": 0.055, "b": 0.068, "c": 0.056}, "O": {"a": 0.085, "b": 0.082, "c": 0.092}}}, "ground_state": {"method": "r²SCAN+U", "program": "dft", "energy_above_hull_meV_per_atom": 0, "magnetic_order": "antiferromagnetic"}, "notes_on_the_results": {"notes": ["The zone's boundary is listed only where a wave doubles the cell. The softest mode there has 58% of its kinetic energy on Ca, 23% on V and 19% on O, and moves the atoms mostly along c. Ca moves furthest.", "The spectrum has no gap wider than 6 cm⁻¹.", "The forces are those of its calculated antiferromagnetic order at 0 K.", "Its d or f orbitals are ordered, and how its modes split depends on which of their states the search found.", "The remaining notes are on the crystal's structure and ground state.", "The crystal's relaxation began in space group Ima2 with 18 atoms in the primitive cell, and didn't keep that symmetry."]}, "run_times": {"this_property": ["r²SCAN+U single point, 254 runs (spin-polarised): from 27 s (36 atoms, 64 k-points) to 2.2 min (72 atoms, 32 k-points) on 16 vCPUs, summing to 5.4 h.", "PBEsol+U single point, 2 runs (36 atoms, 3×3×3 k-mesh, spin-polarised): 36 to 37 s each on 4 vCPUs (AMD EPYC).", "PBEsol+U single point (36 atoms, 90 k-points, spin-polarised): 43 s on 16 vCPUs (AMD EPYC).", "PBEsol+U search for the lowest filling of the orbitals (36 atoms, 6 k-points, spin-polarised, light settings): 95 s on 4 vCPUs (AMD EPYC).", "PBEsol+U relaxation (36 atoms, 3×3×3 k-mesh, spin-polarised, 5 steps): 23 s on 16 vCPUs (AMD EPYC).", "PBEsol+U single point with band energies, 3 runs (36 atoms, 90 k-points, spin-polarised): from 58 s (bands at 30 k-points) to 75 s (bands at 46 k-points) on 16 vCPUs (AMD EPYC), summing to 3.3 min.", "PBEsol+U DFPT permittivity and Born charges with their ground state (36 atoms, 60 k-points, further k-points of its own for the field's response, spin-polarised): 7.0 min on 16 vCPUs (AMD EPYC).", "phonopy, phonon spectrum and thermal properties from given force constants (18 atoms): 9 s on 4 vCPUs (AMD EPYC).", "phonopy, phonon density of states from given force constants (18 atoms): 5 s on 4 vCPUs (AMD EPYC).", "phonopy, phonon dispersion from given force constants (18 atoms): 2 s on 4 vCPUs (AMD EPYC).", "Together these used 89 vCPU-hours."]}}